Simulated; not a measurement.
{"formula": "Sc2MgSn3", "space_group": "C2/c", "property": "plasma frequency and Fermi velocity", "method": {"name": "r²SCAN", "program": "The DFT code and BoltzTraP2 26.3.1", "known_error": "In our tests on 28 metals, its plasma frequencies missed the measured ones by 13% in the median and were mostly too high, most of all in the magnets Fe and FeSn, at 1.7 and 2.6 times the measured."}, "notes": ["BoltzTraP2 interpolated the bands from 1690 irreducible k-points. The sums over the Fermi surface are at 300 K, without spin–orbit coupling. The plasma frequency is Drude's, unscreened. All electrons are taken to have one mean free path λ, which isn't calculated. Correlations that make electrons heavier are left out."], "values": {"plasma_frequency_eV": 2.88, "rms_fermi_velocity_1e5_m_per_s": 4.08, "resistivity_times_mean_free_path_1e-16_ohm_m2": 25.8, "lowest_plasma_frequency_eV": 2.53, "highest_plasma_frequency_eV": 3.34, "resistivity_times_mean_free_path_along_best_axis_1e-16_ohm_m2": 19.7, "resistivity_times_mean_free_path_along_worst_axis_1e-16_ohm_m2": 31.9}, "structure": {"cell": {"a": 15.706, "b": 5.976, "c": 5.946, "beta": 99.75}, "sites": [["Sc", "8f", 0.1642, 0.1336, 0.0818], ["Mg", "4e", 0, 0.4163, 0.25], ["Sn", "4e", 0, 0.9158, 0.25], ["Sn", "8f", 0.1707, 0.3674, 0.578]], "relaxed_in": "r²SCAN", "starting_structure": "a calculated one from the Alexandria database"}, "ground_state": {"method": "r²SCAN", "program": "dft", "energy_above_hull_meV_per_atom": 58, "magnetic_order": "none"}, "notes_on_the_results": {"notes": ["The plasma frequency is 3.34 eV at 27° from the normal to the ab plane, 2.71 along b and 2.53 at 8° from [10−1], with a root mean square of 2.88. On their own k-mesh, these sums have 0.44 states per eV and atom at the Fermi level.", "The resistivity times λ is 19.7 × 10⁻¹⁶ Ω m² at 24° from the normal to the ab plane, 29.1 along b and 31.9 at 5° from [10−1], with a harmonic mean of 25.8."]}, "run_times": {"this_property": ["r²SCAN single point with band energies, 7 runs (12 atoms, 160 k-points): from 10 s (bands at 88 k-points) to 68 s (bands at 1,690 k-points) on 16 vCPUs (AMD EPYC), summing to 3.6 min.", "BoltzTraP2, band interpolation and Boltzmann transport, 4 runs (12 atoms): from 3 s (7 bands, 88 irreducible k-points) to 15 s (8 bands, 1,690 irreducible k-points) on 4 vCPUs (AMD EPYC), summing to 26 s.", "Together these used 60 vCPU-minutes."]}}